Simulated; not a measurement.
{"formula": "GaGe2Sb", "space_group": "I-42d", "property": "relaxed structure and formation energy", "method": {"name": "r²SCAN+rVV10", "program": "dft", "known_error": "On compounds with a large volume per atom in our tests, it missed measured formation enthalpies by 0.06 eV per atom and volumes by 1.7% on average. Its competing phases and elements may have used any of our builds. Put on one zero, their energies agreed within 0.13 meV per atom in nine of ten, but about one magnetic run in fifty ended in another state."}, "notes": ["A learned potential took the relaxation's first steps, and DFT finished it. No distortion of lower symmetry was looked for, except any that an order of spins or orbitals brings, so the crystal may be unstable against one.", "The hull is built from a list of measured and predicted phases of these elements, in the same method. Most of those were relaxed by a learned potential and then loosely by DFT, which in a few left the potential's cell as it was.", "Our list of phases has no other structure of this formula, so none was compared."], "caution": "Some of these results are doubtful; see the notes after them.", "structure": {"cell": {"a": 5.894, "c": 11.834}, "sites": [["Ga", "4a", 0, 0, 0], ["Ge", "8d", 0.2203, 0.25, 0.125], ["Sb", "4b", 0, 0, 0.5]], "relaxed_in": "r²SCAN+rVV10", "before_relaxation": {"source": "a calculated one from the Alexandria database", "space_group": "I-42d", "cell": {"a": 5.997, "c": 12.056}, "sites": [["Ga", "4a", 0, 0, 0], ["Ge", "8d", 0.2209, 0.25, 0.125], ["Sb", "4b", 0, 0, 0.5]]}}, "values": {"formation_energy_eV_per_atom": 0.008, "energy_above_hull_meV_per_atom": 111, "cohesive_energy_eV_per_atom": 3.48, "band_gap_eV": 0.06, "gap_is_direct": true, "least_direct_gap_eV": 0.06, "density_g_per_cm3": 5.44, "volume_Å3_per_atom": 25.69, "magnetic_order": "none", "formation_energy_with_spin_orbit_eV_per_atom": 0.009, "band_gap_with_spin_orbit_eV": 0.0, "states_at_fermi_level_with_spin_orbit_per_eV_per_atom": 0.002, "dimensions_of_bonding": 3, "is_polar": false, "nearest_neighbours_Å": {"Ga–Ge": 2.46, "Ge–Sb": 2.66}, "neighbours": {"Ga": "4 Ge at 2.46 Å [tetrahedron]", "Ge": "2 Ga at 2.46 Å and 2 Sb at 2.66 Å", "Sb": "4 Ge at 2.66 Å [tetrahedron]"}, "shortest_distances_of_other_pairs_Å": {"Ge–Ge": 3.93}, "lowest_mixture_of_other_formulas": [{"formula": "GaSb", "space_group": "F-43m", "share_of_atoms": 0.5, "formation_energy_eV_per_atom": -0.206, "structure_is_from": "the Materials Project"}, {"formula": "Ge", "share_of_atoms": 0.5}], "energy_above_that_mixture_meV_per_atom": 111}, "notes_on_the_results": {"notes": ["The values with spin–orbit coupling rest on a further run, with no atom moved. All the others leave it out. The states at the Fermi level that it has with the coupling are averaged over about 0.1 eV, and the mesh of k-points doesn't resolve so few.", "With a gap as narrow as this crystal's, r²SCAN+rVV10 can put the wrong valley lowest, as it does in Ge.", "The formation energy is relative to α-Ga, diamond Ge and rhombohedral Sb.", "No moments survive from a start with parallel spins.", "The band gap is direct, at Γ.", "With spin–orbit coupling any gap is at most 0.02 eV.", "In r²SCAN+rVV10, a gap as narrow as this crystal's is often half the real one, or less."]}, "run_times": {"relaxation_and_ground_state": ["The learned potential PET-MAD, first guess at the structure, which DFT may not use (8 atoms): 11 s on 4 vCPUs (AMD EPYC).", "r²SCAN+rVV10 single point, 5 runs (8 atoms): from 5 s (147 k-points, light settings) to 30 s (147 k-points, spin-polarised, light settings) on 4 vCPUs, summing to 71 s.", "r²SCAN+rVV10 relaxation (8 atoms, 200 k-points, 6 steps): 48 s on 4 vCPUs (Intel Xeon Platinum 8375C).", "r²SCAN+rVV10 single point with band energies, 4 runs (8 atoms, 245 k-points): from 10 s (bands at 14 k-points) to 20 s (bands at 105 k-points) on 4 vCPUs, summing to 56 s.", "r²SCAN+rVV10+SOC single point with band energies (8 atoms, 147 k-points, bands at 9 k-points): 23 s on 4 vCPUs (AMD EPYC).", "r²SCAN+rVV10+SOC single point with density of states (8 atoms, 5×5×5 k-mesh, 10×10×10 k-mesh for the density of states): 54 s on 16 vCPUs (AMD EPYC).", "Together these used 28 vCPU-minutes."]}}